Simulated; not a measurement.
{"formula": "Mg4Ta2O9", "space_group": "P-3c1", "property": "a first look at the phonon spectrum and its stability", "method": {"name": "harmonic phonons in a learned potential, starting from the crystal as relaxed in r²SCAN", "program": "the learned potential PET-OMAD", "settings": {"potential": "PET-OMAD"}, "run_in": "PET-OMAD", "by_quantity": ["standard entropy: PET-OMAD, harmonic, on a structure that the potential relaxed and DFT didn't, at 298 K", "heat capacity: PET-OMAD, harmonic, at constant volume, on a structure that the potential relaxed and DFT didn't, at 298 K", "highest phonon at Γ without LO–TO splitting: PET-OMAD, harmonic, on a structure that the potential relaxed and DFT didn't"], "in_general": "The potential, and not DFT, relaxes the crystal. Force constants come from moving each atom in a supercell. A potential has no electric fields or spins, so the LO–TO splitting is missing. In PET-MAD, 14 of 217 non-magnetic crystals known at room temperature have imaginary modes, and nine in ten of the stable ones' entropies lie within 8% of measured ones (CRC Handbook; Robie and Hemingway, 1995). The potential gives the forces, and no DFT is run. Our own scripts relax the crystal, and find the force constants and frequencies at the calculated wavevectors. phonopy interpolates, and the scripts sum over its modes."}, "notes": ["Dispersion: every mode's frequency in cm⁻¹ along three lines from Γ, in the reciprocal axes of the conventional cell, up to the wave that doubles the primitive cell. A point with * is interpolated."], "values": {"has_no_imaginary_phonon_by_a_learned_potential": true, "lowest_optical_phonon_at_Γ_(negative_if_imaginary)_by_a_learned_potential_in_cm⁻¹": 75, "highest_phonon_at_Γ_without_the_LO_shift_by_a_learned_potential_in_cm⁻¹": 803, "lowest_phonon_among_the_waves_that_double_the_cell_(negative_if_imaginary)_by_a_learned_potential_in_cm⁻¹": 41, "most_imaginary_phonon_(negative_or_0_if_there_is_none)_by_a_learned_potential_in_cm⁻¹": 0, "top_of_the_phonon_spectrum_by_a_learned_potential_in_cm⁻¹": 805, "mean_phonon_frequency_by_a_learned_potential_in_cm⁻¹": 381, "ratio_of_the_lowest_phonon_gap's_upper_edge_to_its_lower_(1_if_there_is_no_gap)_by_a_learned_potential": 1.28, "zero-point_energy_by_a_learned_potential_in_meV_per_atom": 70.9, "vibrational_entropy_at_298_K_by_a_learned_potential_in_J/(K·mol_of_atoms)": 16.8, "harmonic_heat_capacity_at_298_K_by_a_learned_potential_in_J/(K·mol_of_atoms)": 18.6}, "structure": {"cell": {"a": 5.155, "c": 14.029}, "sites": [["Mg", "4d", "1/3", "2/3", 0.0162], ["Mg", "4d", "1/3", "2/3", 0.3094], ["Ta", "4c", 0, 0, 0.1427], ["O", "6f", 0.2885, 0, 0.25], ["O", "12g", 0.0287, 0.3467, 0.9153]], "relaxed_in": "r²SCAN", "starting_structure": "a measured one from the Crystallography Open Database"}, "notes_on_the_results": {"notes": ["Harmonic phonons in the learned potential PET-OMAD, which learned PBEsol, from moving each atom in a supercell at least 10 Å across. The potential itself relaxed the crystal, to 10.77 Å³ per atom, and every value here is for that structure, which DFT didn't relax. The potential has no electric fields, so a polar insulator's LO–TO splitting is missing, and the top of its spectrum may be too low.", "Stability: no mode is imaginary at the wavevectors that were calculated, and the interpolation finds none between them, though it can miss a weak instability to a uniform strain.", "At Γ the optical modes are at 75 (×2), 82 (×2), 116 (×2), 119, 186, 195, 196, 213, 214 (×2), 217, 234 (×2), 246, 248 (×2), 260 (×2), 272, 291 (×2), 293, 297 (×2), 299 (×2), 310 (×2), 318, 321 (×2), 326, 327 (×2), 349, 351 (×2), 353 (×2), 359, 366, 375 (×2), 376 (×2), 381, 388, 395 (×2), 401, 406 (×2), 408 (×2), 421 (×2), 426, 443, 454, 472 (×2), 472 (×2), 494, 567 (×2), 567 (×2), 598, 618, 618 (×2), 620, 621 (×2), 667 (×2), 668 (×2), 686, 752, 801, 802 and 803 cm⁻¹. The whole spectrum's top is 805 cm⁻¹.", "On the zone's boundary, where a wave doubles the cell, the lowest mode at each point is 41 cm⁻¹ at A, 94 cm⁻¹ at M and 99 cm⁻¹ at L. The softest has 62% of its kinetic energy on Ta, 23% on O and 15% on Mg, and moves the atoms mostly perpendicular to c.", "Branches, with each element's share of their kinetic energy: 10 from 0 to 139 cm⁻¹ (80% Ta, 13% O); 80 from 178 to 805 cm⁻¹ (66% O, 29% Mg). The gap between them is 39 cm⁻¹ wide, and the frequency of its upper edge is 1.28 times that of its lower edge.", "The mean frequency is 381 cm⁻¹. By element it is 314 for Mg, 179 for Ta and 456 for O. At 298 K the root-mean-square displacement along one axis, averaged over all directions, is 0.072 Å for Mg, 0.056 Å for Ta and 0.072 Å for O.", "The zero-point energy is 70.9 meV per atom, and the vibrational free energy, with it, is 49 meV per atom at 298 K, −29 at 600 K and −187 at 1000 K. At 298 K the entropy is 16.8 and the heat capacity at constant volume 18.6 J/(K·mol of atoms), which is 75% of 3R. These leave out anharmonicity, thermal expansion and any part of the electrons or spins.", "Along (ζ, 0, 0), ζ = 0: 0 (×3), 75 (×2), 82 (×2), 116 (×2), 119, 186, 195, 196, 213, 214 (×2), 217, 234 (×2), 246, 248 (×2), 260 (×2), 272, 291 (×2), 293, 297 (×2), 299 (×2), 310 (×2), 318, 321 (×2), 326, 327 (×2), 349, 351 (×2), 353 (×2), 359, 366, 375 (×2), 376 (×2), 381, 388, 395 (×2), 401, 406 (×2), 408 (×2), 421 (×2), 426, 443, 454, 472 (×2), 472 (×2), 494, 567 (×2), 567 (×2), 598, 618, 618 (×2), 620, 621 (×2), 667 (×2), 668 (×2), 686, 752, 801, 802, 803; ζ = 1/4*: 56, 72, 85, 100, 101, 105, 111, 111, 115, 115, 187, 189, 191, 206, 208, 210, 217, 226, 228, 235, 251, 252, 255, 261, 269, 271, 279, 281, 283, 290, 292, 294, 300, 315, 315, 317, 325 (×2), 327, 328, 340, 345, 352, 356, 356, 358, 363, 375, 376, 384, 387, 389, 390, 391, 398, 402, 408, 410, 414, 414, 434, 445, 447, 447, 452, 455, 478, 479, 500, 509, 547, 558, 560, 561, 584, 587, 610, 611, 631, 631, 661, 667, 668, 684, 696, 707, 761, 789, 797, 804; ζ = 1/2: 94, 101, 102, 103, 105, 111, 112, 116, 125, 139, 178, 183, 191, 199, 203, 204, 208, 212, 216, 232, 233, 251, 254, 263, 267, 275, 280, 283, 286, 290, 294, 299, 299, 301, 304, 318, 321, 328, 329, 332, 333, 333, 351, 355, 356, 363, 368, 370, 374, 381, 384, 386, 388, 388, 400, 403, 411, 416, 416, 426, 431, 434, 445, 454, 456, 463, 485, 489, 513, 513, 525, 526, 566, 567, 577, 582, 593, 598, 647, 654, 656, 660, 697, 701, 751, 757, 760, 766, 792, 795.", "Along (ζ, ζ, 0), ζ = 0: as above; ζ = 1/3*: 98, 105 (×2), 108 (×2), 113, 126 (×2), 135 (×2), 178, 181, 191 (×2), 196, 199 (×2), 205, 210, 220, 245 (×2), 265 (×2), 270, 277 (×2), 282, 293 (×2), 294, 296, 301 (×2), 309 (×2), 313 (×2), 323 (×2), 342 (×2), 354, 362, 363, 364 (×2), 367, 375, 381 (×2), 381, 386, 387, 396 (×2), 420 (×2), 424, 427, 438 (×2), 448 (×2), 456 (×2), 487, 498 (×2), 502 (×2), 512, 577 (×2), 582 (×2), 583, 595, 651 (×2), 655 (×2), 735 (×2), 745 (×2), 755, 765, 790, 800; ζ = 1/2: 94, 101, 102, 103, 105, 111, 112, 116, 125, 139, 178, 183, 191, 199, 203, 204, 208, 212, 216, 232, 233, 251, 254, 263, 267, 275, 280, 283, 286, 290, 294, 299, 299, 301, 304, 318, 321, 328, 329, 332, 333, 333, 351, 355, 356, 363, 368, 370, 374, 381, 384, 386, 388, 388, 400, 403, 411, 416, 416, 426, 431, 434, 445, 454, 456, 463, 485, 489, 513, 513, 525, 526, 566, 567, 577, 582, 593, 598, 647, 654, 656, 660, 697, 701, 751, 757, 760, 766, 792, 795.", "Along (0, 0, ζ), ζ = 0: as above; ζ = 1/4*: 20 (×2), 40, 60 (×2), 94 (×2), 105, 114 (×2), 189, 194, 198, 208, 216 (×2), 225, 229 (×2), 243, 253 (×2), 260 (×2), 276, 291 (×2), 297 (×2), 298 (×2), 300, 307 (×2), 322, 323 (×2), 327 (×2), 346, 347, 352 (×2), 353 (×2), 359, 367, 375 (×2), 376 (×2), 379, 396 (×2), 396, 402, 402 (×2), 412 (×2), 420 (×2), 436, 445, 452, 472 (×2), 472 (×2), 491, 567 (×2), 567 (×2), 602, 617, 619 (×2), 621 (×2), 624, 667 (×2), 668 (×2), 676, 756, 791, 800, 802; ζ = 1/2: 41 (×4), 76 (×2), 106 (×4), 192 (×2), 202 (×2), 221 (×4), 235 (×2), 259 (×4), 286 (×2), 293 (×4), 302 (×4), 326 (×4), 338 (×2), 353 (×4), 358 (×2), 373 (×2), 375 (×4), 398 (×4), 403 (×2), 417 (×4), 447 (×2), 472 (×4), 473 (×2), 567 (×4), 611 (×2), 620 (×4), 647 (×2), 667 (×4), 770 (×2), 801 (×2)."]}, "run_times": {"this_calculation": ["The learned potential PET-OMAD, relaxation, and finite-displacement phonons in a supercell (240 atoms, 180 displacements): 2.1 min on 4 vCPUs (AMD EPYC).", "phonopy, phonon spectrum and thermal properties from given force constants (30 atoms): 4 s on 4 vCPUs (Intel Xeon).", "phonopy, phonon dispersion from given force constants (30 atoms): 1 s on 4 vCPUs (Intel Xeon).", "Together these used 8.6 vCPU-minutes."]}}